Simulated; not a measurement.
{"formula": "Li5TaO5", "space_group": "C2/m", "property": "orbital make-up of the electronic states", "method": {"name": "r²SCAN, with Löwdin's projections of the states", "program": "our DFT code", "known_error": "In our tests on 61 crystals, our DFT code and VASP agreed within 0.05 eV on a centre and 1 point on a share nine times in ten, but another choice of orbitals often changes a share by 10 to 60% of itself, and typically moves a centre by 0.1 eV, or by 0.3 for an early metal's d and 0.7 for a metal's p."}, "notes": ["Our DFT code projects the states on free atoms' orbitals, made orthogonal by Löwdin's method, and our own script averages over energy, so counts and shares are approximate.", "A shell's centre is the mean energy of the middle 80% of its filled states, over all its element's atoms, and its marks are the means around their 10% and 90% points. Its count includes its share of the bonds, so a formally empty shell has one too.", "What a shell has below the lowest energy that is counted, as in the 2s bands of N, O and F, is left out, so its count can be short.", "Energies are from the valence-band top, and states are counted down to −12 eV. A shell may have gaps between its marks, so its centre is a mean and needn't be a level. Weight in a distant band can pull a mark far out, and the centre too.", "The shares of the highest filled and the lowest empty state are means over any states that are degenerate with them. Those within 0.3 eV can differ, since a flatter band nearby can outweigh that state.", "The rest of the states lies in shells that aren't named, such as most elements' outer s, or in no orbital, as between the atoms. Most metals' empty p shells aren't projected on, so their neighbours' counts and shares take in part of that weight.", "These states are calculated without spin–orbit coupling, which would split Ta 5d.", "The remaining notes are on the crystal's structure and ground state.", "In a wide-gap oxide of Ti, V, Nb, Ta, Mo or W, the gap in r²SCAN is typically 0 to 15% below the measured edge of absorption, by our tests."], "caution": "The crystal's structure or ground state is in some doubt; see the notes after the results.", "values": {"filled_shells": {"Ta 5d": {"electrons_per_atom": 2.4, "centre_eV": -3.52, "lower_mark_eV": -4.5, "upper_mark_eV": -2.2}, "O 2p": {"electrons_per_atom": 5.2, "centre_eV": -1.86, "lower_mark_eV": -3.8, "upper_mark_eV": -0.4}}, "shares_within_0.3_eV_of_the_valence_band_top_percent": {"O 2p": 98, "the rest": 2}, "shares_within_0.3_eV_of_the_conduction_band_bottom_percent": {"Ta 5d": 77, "O 2p": 19, "the rest": 4}, "shares_of_the_highest_filled_state_percent": {"O 2p": 99, "the rest": 1}, "shares_of_the_lowest_empty_state_percent": {"Ta 5d": 79, "O 2p": 17, "the rest": 4}}, "structure": {"cell": {"a": 9.709, "b": 3.993, "c": 5.794, "beta": 108.63}, "sites": [["Li", "2a", 0, 0, 0], ["Li", "4i", 0.2857, 0, 0.1534], ["Li", "4i", 0.308, 0, 0.6393], ["Ta", "2c", 0, 0, 0.5], ["O", "2d", 0, 0.5, 0.5], ["O", "4i", 0.1459, 0, 0.3265], ["O", "4i", 0.1568, 0, 0.8177]], "relaxed_in": "r²SCAN", "starting_structure": "a calculated one from the Materials Project"}, "ground_state": {"method": "r²SCAN", "program": "our DFT code", "energy_above_hull_meV_per_atom": 4, "magnetic_order": "none"}, "notes_on_the_results": {"notes": ["The remaining notes are on the crystal's structure and ground state.", "Learned potentials relaxed some other structures of this formula and put them higher, and DFT didn't calculate them, so one may still be lower."]}, "run_times": {"this_property": ["Our DFT code, r²SCAN single point with density of states (11 atoms, 245 k-points, 2,250-point k-mesh for the density of states): 8 s on 16 vCPUs (AMD EPYC)."]}}